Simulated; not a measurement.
{"formula": "Y6Fe2Cu", "space_group": "Immm", "property": "altermagnetism and spin splitting", "method": {"name": "r²SCAN", "program": "dft", "known_error": "Its classing of a given order agreed with a second analysis for all 137 antiferromagnets in our tests, so it is as sure as the calculated order and structure."}, "notes": ["These values belong to the calculated collinear order, which may well not be the real one, and another order would have others.", "The remaining notes are on the crystal's structure and ground state.", "r²SCAN puts the magnetic metals Cr, Fe and Co too low in energy beside many of their compounds, so one that has been made can seem unstable, most of all where that element is among its competing phases.", "r²SCAN can give a metal moments that are too large, or that the real one lacks, and can choose the wrong order."], "caution": "The crystal's structure or ground state is in some doubt; see the notes after the results.", "structure": {"cell": {"a": 9.405, "b": 9.7, "c": 9.889}, "sites": [["Y", "8l", 0, 0.1987, 0.1822], ["Y", "8m", 0.3082, 0, 0.2463], ["Y", "8n", 0.3211, 0.2666, 0], ["Fe", "4e", 0.1245, 0, 0], ["Fe", "4i", 0, 0, 0.3904], ["Cu", "2b", 0, 0.5, 0.5], ["Cu", "2d", 0.5, 0, 0.5]], "relaxed_in": "r²SCAN", "starting_structure": "a calculated one from the Alexandria database"}, "values": {"is_altermagnet": false, "largest_spin_moment_within_a_sphere_μB": 2.43}, "ground_state": {"method": "r²SCAN", "program": "dft", "energy_above_hull_meV_per_atom": 100, "magnetic_order": "antiferromagnetic"}, "notes_on_the_results": {"notes": ["In the calculated order, spins are parallel out to 4.03 Å, and opposed in all of the Fe1–Fe2 pairs at 6.10 Å and in none at 6.14 Å. An element's sites are numbered as they come in the structure. The real crystal's pattern can be another.", "It isn't an altermagnet, since a translation takes one spin's atoms to the other's, which makes the two spins' bands the same at every k-point. None of the orders that were searched is one.", "The remaining notes are on the crystal's structure and ground state.", "Against the structure on which the magnetic orders were first compared, the lowest one's relaxation strains the crystal by up to 2.5% and shifts atoms by up to 0.07 Å."]}}